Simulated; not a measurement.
{"formula": "LiCuCo3O8", "space_group": "C2/m", "property": "relaxed structure and formation energy", "method": {"name": "r²SCAN+U (U = 2.3 eV on Co)", "program": "dft", "known_error": "On oxides and halides with a U in our tests, it missed measured formation enthalpies by 0.03 eV per atom and volumes by 1% on average. Its competing phases and elements may have used any of our builds. Put on one zero, their energies agreed within 0.13 meV per atom in nine of ten, but about one magnetic run in fifty ended in another state."}, "notes": ["A learned potential took the relaxation's first steps, and DFT finished it. No distortion of lower symmetry was looked for, except any that an order of spins or orbitals brings, so the crystal may be unstable against one.", "The hull is built from a list of measured and predicted phases of these elements, in the same method. Most of those were relaxed by a learned potential and then loosely by DFT, which in a few left the potential's cell as it was.", "The energies of the metals with a U, and of O₂, F₂ and Cl₂, each have a shift that is fitted to measured formation enthalpies.", "A label such as Co1 counts that element's sites, in the structure's order.", "The formation energy is relative to bcc Li, fcc Cu, Co's fitted energy and O₂'s fitted energy.", "Our list of phases has no other structure of this formula, so none was compared.", "The relaxed crystal is itself among the listed phases, one from the Materials Project.", "r²SCAN binds monovalent Cu in oxides too weakly against divalent Cu and the metal, by about 0.1 eV for each Cu atom in our test against measurement. So it makes Cu₂O unstable against CuO and Cu, though the real one is stable.", "r²SCAN+U can choose the wrong magnetic order, or give one to a crystal that really has none."], "caution": "Some of these results are doubtful; see the notes after them.", "structure": {"cell": {"a": 9.684, "b": 5.648, "c": 5.864, "beta": 124.45}, "sites": [["Li", "2a", 0, 0, 0], ["Cu", "2c", 0, 0, 0.5], ["Co", "2d", 0, 0.5, 0.5], ["Co", "4f", 0.25, 0.25, 0.5], ["O", "4i", 0.2323, 0, 0.6914], ["O", "4i", 0.261, 0, 0.299], ["O", "8j", 0.0191, 0.2544, 0.2994]], "relaxed_in": "r²SCAN+U (U = 2.3 eV on Co)", "before_relaxation": {"source": "a calculated one from the Materials Project", "space_group": "C2/m", "cell": {"a": 9.846, "b": 5.711, "c": 5.952, "beta": 124.31}, "sites": [["Li", "2a", 0, 0, 0], ["Cu", "2c", 0, 0, 0.5], ["Co", "2d", 0, 0.5, 0.5], ["Co", "4f", 0.25, 0.25, 0.5], ["O", "4i", 0.2339, 0, 0.6915], ["O", "4i", 0.2622, 0, 0.3024], ["O", "8j", 0.021, 0.2548, 0.3027]]}}, "values": {"formation_energy_eV_per_atom": -0.991, "energy_above_hull_meV_per_atom": 137, "band_gap_eV": 0.0, "states_at_fermi_level_per_eV_per_atom": 0.07, "unenhanced_sommerfeld_coefficient_mJ_per_K2_per_mol_of_atoms": 0.17, "density_g_per_cm3": 4.71, "volume_Å3_per_atom": 10.17, "magnetic_order": "ferrimagnetic", "kind_of_order_is_decided_in_this_method": true, "net_moment_μB_per_formula_unit": 1.0, "dimensions_of_bonding": 3, "is_polar": false, "nearest_neighbours_Å": {"Co–O": 1.85, "Cu–O": 1.86, "Li–O": 2.11}, "neighbours": {"Li": "6 O (2 at 2.11 and 4 at 2.19 Å) [LiO₆ octahedron, angles 79 to 101°]", "Cu": "6 O (2 at 1.86 and 4 at 1.93 Å) [CuO₆ octahedron, angles 82 to 98°]", "Co1": "6 O (4 at 1.89 and 2 at 1.91 Å) [CoO₆ octahedron, angles 83 to 97°]", "Co2": "6 O (2 at 1.85, 2 at 1.87 and 2 at 1.88 Å) [CoO₆ octahedron, angles 82 to 98°]", "O1": "1 Cu at 1.86 Å and 2 Co at 1.87 Å", "O2": "3 Co (2 at 1.88 and 1 at 1.91 Å) and 1 Li at 2.11 Å", "O3": "2 Co at 1.85 and 1.89 Å, 1 Cu at 1.93 Å and 1 Li at 2.19 Å"}, "shortest_distances_of_other_pairs_Å": {"Cu–Co": 2.8, "Co–Co": 2.8, "Li–Co": 2.9, "Li–Cu": 2.93}, "lowest_mixture_of_other_formulas": [{"formula": "Co3O4", "space_group": "Fd-3m", "share_of_atoms": 0.359, "formation_energy_eV_per_atom": -1.309, "structure_is_from": "the Materials Project"}, {"formula": "LiCoO2", "space_group": "R-3m", "share_of_atoms": 0.308, "formation_energy_eV_per_atom": -1.699, "structure_is_from": "the Materials Project"}, {"formula": "Cu3O4", "space_group": "P2_1/c", "share_of_atoms": 0.179, "formation_energy_eV_per_atom": -0.753, "structure_is_by_analogy": true}, {"formula": "O2", "share_of_atoms": 0.154}], "energy_above_that_mixture_meV_per_atom": 137}, "notes_on_the_results": {"notes": ["One compound that might be among its lowest competing phases, Cu₅Co₁₉O₃₂ (structure by analogy, space group R3m, with 56 atoms in its primitive cell), went uncalculated, so the energy above the hull may be too low.", "The states at the Fermi level are averaged over about 0.1 eV. Its bands overlap so little that this average may be what gives it most of them, so they and the Sommerfeld coefficient are only rough.", "Through its 6 O, Li shares edges with 2 Cu and 4 Co, and corners with 6 Co. Through its 6 O, Cu shares edges with 2 Li and 6 Co. Through its 6 O, Co1 shares edges with 2 Cu and 4 Co, and corners with 6 Li. Through its 6 O, Co2 shares edges with 2 Li, 2 Cu and 4 Co.", "Occupations of the d shells' natural orbitals, out of 1 for each spin, with U = 2.3 eV on Co: Co1, majority 0.99, 0.98, 0.96, 0.36, 0.35 and minority 0.99 × 2, 0.92, 0.35, 0.33; Co2, majority 1.00, 0.99 × 2, 0.54 × 2 and minority 0.99 × 2, 0.44, 0.40, 0.21.", "The electrons with a U may settle in several states, and this is the lowest that a search found in this cell.", "It has no gap, as the valence and conduction bands overlap, by at least 0.13 eV.", "The crystal comes out as a metal with its U, which suits insulators: a U favours moments, and an order of charges or orbitals that would open a gap can be missed."]}, "run_times": {"relaxation_and_ground_state": ["The learned potential PET-OMat, first guess at the structure, which DFT may not use (13 atoms): 10 s on 4 vCPUs (AMD EPYC).", "r²SCAN+U single point (13 atoms, 4×4×4 k-mesh, spin-polarised): 2.9 min on 4 vCPUs (Intel Xeon).", "r²SCAN+U search for the lowest filling of the orbitals, 3 runs (13 atoms, spin-polarised, light settings): from 27 s (3×3×3 k-mesh) to 14 min (16 k-points) on 4 vCPUs (Intel Xeon), summing to 17 min.", "r²SCAN+U single point, 17 runs (13 atoms): from 10 s (48 k-points, spin-polarised, light settings) to 67 s (4×4×4 k-mesh, spin-polarised) on 4 vCPUs (Intel Xeon), summing to 8.5 min.", "r²SCAN+U single point, 30 runs (spin-polarised): from 10 s (13 atoms, 192 k-points, light settings) to 2.2 min (26 atoms, 108 k-points, light settings) on 16 vCPUs (Intel Xeon), summing to 20 min.", "r²SCAN+U relaxation, 12 runs (spin-polarised): from 10 s (13 atoms, 5×5×5 k-mesh, 4 steps) to 2.6 min (13 atoms, 7×7×7 k-mesh, 2 steps) on 16 vCPUs (Intel Xeon), summing to 13 min.", "r²SCAN+U single point with band energies, 4 runs (13 atoms, 9×9×9 k-mesh, spin-polarised): from 25 s (bands at 37 k-points) to 77 s (bands at 453 k-points) on 16 vCPUs (Intel Xeon), summing to 3.0 min.", "Together these used 12 vCPU-hours."]}}